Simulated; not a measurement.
{"formula": "Y4RuCl4", "space_group": "C2/c", "property": "spin–orbit splittings at the band edges", "method": {"name": "r²SCAN with spin–orbit coupling", "program": "dft", "known_error": "In our tests on 11 semiconductors with no atom heavier than tellurium, r²SCAN's split-off energies were typically 5% under the measured ones (in Carrier and Wei, arXiv:cond-mat/0403409), while its gaps are usually too narrow, and its spin splittings have had only one test against measurement (Sakano et al., arXiv:1205.3005)."}, "notes": ["The bands, and so the gap, were made self-consistent with spin–orbit coupling, with no atom moved.", "The crystal has an inversion, which with time reversal keeps every level twofold, so no band's spins are split.", "Coordinates of k are in the reciprocal axes of the conventional cell."], "caution": "The crystal's structure or ground state is in some doubt; see the notes after the results.", "structure": {"cell": {"a": 12.063, "b": 11.884, "c": 6.5, "beta": 90.32}, "sites": [["Y", "8f", 0.077, 0.1845, 0.4884], ["Y", "8f", 0.1822, 0.0773, 0.0087], ["Ru", "4e", 0, 0.9919, 0.25], ["Cl", "8f", 0.1209, 0.3035, 0.1038], ["Cl", "8f", 0.1956, 0.3845, 0.6035]], "relaxed_in": "r²SCAN+rVV10", "starting_structure": "a guess, made by putting other elements into another crystal's structure, and relaxing or resizing it with learned potentials"}, "values": {"r²SCAN_gap_without_the_coupling_eV": 0.69, "r²SCAN_gap_with_the_coupling_eV": 0.67, "valence_top_at": "zone-boundary point k = (1, 0, 0)", "conduction_bottom_at": "Γ", "valence_spin_splitting_meV": 0, "valence_spin_splitting_coefficient_α_eV_Å": 0, "conduction_spin_splitting_meV": 0, "conduction_spin_splitting_coefficient_α_eV_Å": 0}, "ground_state": {"method": "r²SCAN+rVV10", "program": "dft", "energy_above_hull_meV_per_atom": 0, "magnetic_order": "none"}, "notes_on_the_results": {"notes": ["Without the coupling, neither edge is a threefold level that lies clear of the other bands, so no split-off energy is given.", "The remaining notes are on the crystal's structure and ground state.", "At its size, the gap in r²SCAN+rVV10 is typically 20 to 40% too narrow, by our tests, and can be under half the real one."]}, "run_times": {"this_property": ["r²SCAN single point (18 atoms, 24 k-points): 10 s on 4 vCPUs (Intel Xeon).", "r²SCAN single point (18 atoms, 90 k-points): 14 s on 16 vCPUs (Intel Xeon).", "r²SCAN single point with band energies, 3 runs (18 atoms, 48 k-points): from 9 s (bands at 107 k-points) to 19 s (bands at 42 k-points) on 16 vCPUs, summing to 39 s.", "r²SCAN+SOC single point with band energies (18 atoms, 30 k-points, with a search for the band edges over many further k-points): 48 s on 16 vCPUs (Intel Xeon).", "Together these used 28 vCPU-minutes."]}}